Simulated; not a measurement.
{"formula": "RbEuCl3", "space_group": "R3c", "property": "magnetic ordering temperature, exchange couplings and magnons", "method": {"name": "r²SCAN+U (U = 5.4 eV on Eu) linear response, with a classical Monte Carlo", "program": "The DFT code and UppASD 6.0.2", "known_error": "It gave 0.5 to 2.9 times the measured one, and came within a quarter for none."}, "notes": ["These values belong to the calculated collinear order, which may well not be the real one, and another order would have others.", "The spins are turned slightly, with all the electrons free to relax, and the energy is mapped on E = −Σ J e·e over pairs of unit vectors, so a positive J favours parallel spins.", "The model leaves out anisotropy, which can hold a collinear order against a small gain.", "The Curie–Weiss temperature is much rougher than an ordering temperature, and can have the wrong sign where couplings compete.", "A coupling's neighbours are the number of such pairs that an atom of its first site has, on average.", "With the same couplings, quantum spins S would have mean-field and Curie–Weiss temperatures (S + 1)/S times as large as these classical ones.", "The model leaves out the spins' dipolar energy, which matters where they order at a few kelvin.", "With a U the couplings and magnons may still be too strong. Classical spins order too low, which can hide that in the temperature.", "The remaining notes are on the crystal's structure and ground state.", "r²SCAN can make the volume of a compound of divalent Eu 5% too small.", "r²SCAN puts europium's filled 4f states too high, so the real gap may be much wider than r²SCAN's.", "r²SCAN+rVV10 can choose the wrong magnetic order, or give one to a crystal that really has none."], "caution": "Some of these results are doubtful; see the notes after them.", "values": {"curie_temperature_K": null, "mean_field_temperature_K": null, "curie_weiss_temperature_K": -1.3, "model_keeps_the_order": false, "magnon_bandwidth_meV": null, "mean_spins_with_what_they_induce_μB": {"Eu": 7.0}, "chief_couplings": [{"pair": "Eu–Eu", "distance_Å": 5.49, "neighbours": 6, "J_meV": -0.06}]}, "structure": {"cell": {"a": 7.804, "c": 18.766}, "sites": [["Rb", "6a", 0, 0, 0], ["Eu", "6a", 0, 0, 0.2323], ["Cl", "18b", 0.0855, 0.3473, 0.3072]], "relaxed_in": "r²SCAN+rVV10", "starting_structure": "a calculated one from the Open Quantum Materials Database"}, "ground_state": {"method": "r²SCAN+rVV10", "program": "dft", "energy_above_hull_meV_per_atom": 53, "magnetic_order": "ferromagnetic"}, "notes_on_the_results": {"notes": ["Europium's couplings are weak, so they can be sensitive to the PAW data, to the U, and to the orbitals on which that acts, which here are orthogonalised pseudo-atomic ones.", "In this calculation it is an insulator.", "All of one atom's couplings add up to: Eu −0.32 meV. The model fades them out between 7 and 14 Å, and each sum is of the faded ones, though the chief couplings are given whole.", "Cooled in UppASD, the model ends in another collinear order, 0.34 meV per spin below this order. In that state the Eu–Eu pairs at 5.49 Å that are parallel in this order have a mean cosine of −1.00, and the Eu–Eu pairs at 9.54 Å that are parallel in this order have a mean cosine of −1.00.", "In a classical Monte Carlo (UppASD) the cooled state orders at 1.0 K, against 1.4 K in mean field. Since that state isn't the collinear order that was calculated, neither of its temperatures is given as a value. Couplings from small turns may not hold so far from the calculated order, so they suggest only that turning some spins would lower it.", "The response is on a k-mesh of 64 points, with a smearing of 0.05 eV.", "The remaining notes are on the crystal's structure and ground state.", "Another structure of this formula, one built by analogy with a form of RbSrCl₃, in space group Pnma, lies 15 meV per atom below the crystal."]}, "run_times": {"this_property": ["r²SCAN+U single point (10 atoms, 4×4×4 k-mesh, spin-polarised, light settings): 20 s on 4 vCPUs (AMD EPYC).", "r²SCAN+U single point with exchange couplings (10 atoms, 4×4×4 k-mesh, spin-polarised): 6.2 min on 4 vCPUs (Intel Xeon).", "UppASD, classical Heisenberg Monte Carlo temperature scan with the model's ground state (2 spins and 80 couplings per cell, supercells of some thousands of spins): 70 s on 2 vCPUs (AMD EPYC).", "Together these used 29 vCPU-minutes."]}}